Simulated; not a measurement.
{"formula": "AgCd2GaS4", "space_group": "I-42m", "property": "point defect", "of": {"defect": "Cd vacancy"}, "method": {"name": "HSE06 supercell at one k-point, with the atoms held where r²SCAN left them after a search in PBEsol, and corrected for its size", "program": "VASP 6.6.1, with our DFT code for the band gap and the permittivities, and pydefect 0.10.1 for the correction"}, "notes": ["Charges from +4 to −2 were calculated, in a supercell of 48 atoms whose images lie 10.7 Å apart. There, at one mean-value k-point, away from Γ, VASP relaxed 39 defect structures with PBEsol, and then, with r²SCAN, the best at each charge that the defect held. A relaxation stops, often at its first step in the second functional, once it is predicted to gain under 4 meV more in the first or 8 meV in the second, and that gain is counted. One that runs out of steps may have up to 50 meV left. The size correction (after Kumagai and Oba) uses a static permittivity of 9.0 to 9.2 by axis.", "At a charge of 0 or above, the vacancy's holes can bond the anions around it in many ways. So further starting structures brought those anions together, or moved one towards the empty site. The most promising new structures, if any, were also relaxed in r²SCAN, and count where it finds them clearly lower. A still lower one isn't ruled out.", "Only the nearest neighbours are listed, so longer bonds may be left out.", "The remaining notes are on the crystal's structure and ground state.", "r²SCAN puts Cu's and Ag's filled d levels too high, so such a compound's gap is typically 0.6 to 1.1 eV too narrow, and can close."], "caution": "Some of these results are doubtful; see the notes after them.", "structure": {"cell": {"a": 5.829, "c": 11.036}, "sites": [["Ag", "2a", 0, 0, 0], ["Cd", "4d", 0, 0.5, 0.25], ["Ga", "2b", 0, 0, 0.5], ["S", "8i", 0.2292, 0.2292, 0.3834]], "relaxed_in": "r²SCAN", "starting_structure": "a calculated one from the Alexandria database"}, "values": {"host_band_gap_eV": 2.1, "stable_charges": [2, 0, -2], "further_charges_may_be_stable": true, "transition_levels": [{"charges": "+2/0", "above_valence_band_eV": 0.52, "below_conduction_band_eV": 1.58}, {"charges": "0/-2", "above_valence_band_eV": 0.85, "below_conduction_band_eV": 1.25}]}, "ground_state": {"method": "r²SCAN", "program": "our DFT code", "energy_above_hull_meV_per_atom": 1, "magnetic_order": "none"}, "notes_on_the_results": {"notes": ["VASP then ran HSE06 on seven of the defect's structures and on the perfect cell, with the atoms held. Those are the states that were stable in r²SCAN or might become so, and the hybrid hasn't tested any other charge. The valence-band top is the perfect cell's highest level, moved by r²SCAN's step from its k-point to the true top, and the gap of 2.1 eV is HSE06's by our DFT code.", "As the Fermi level rises through the gap, the defect's charge goes from +2 to 0, then −2. (+2/0) lies 0.52 eV above the valence-band top and 1.58 eV below the conduction-band bottom. It takes more than one electron at once (negative U), and there the charge +1 lies 0.33 eV higher. (0/−2) lies 0.85 eV above the valence-band top and 1.25 eV below the conduction-band bottom. It takes more than one electron at once, but there the charge −1 lies 0.03 eV higher, so near that a negative U isn't shown.", "Counting from the valence-band top, the study from r²SCAN's energies, in the same gap, has (+2/0) at 0.38 eV; (0/−1) at 0.41 eV; (−1/−2) at 1.01 eV.", "At a charge of −2, its 4 nearest S (at first 2.54 Å away) move about 0.15 Å inwards. At a charge of 0, one S atom nearby moves 1.3 Å, and then has 1 S at 2.10 Å and 1 Ag at 2.54 Å, while one other S atom moves 0.8 Å. At a charge of +2, one S atom nearby moves 2.3 Å, into the empty site, and then has 2 S at 2.07 to 2.16 Å.", "The study in r²SCAN has these doubts, which the hybrid hasn't tested. With the Fermi level at the valence-band top, Ga on Cd's site and a distant vacancy of Ga together cost 0.9 eV less, so there this vacancy may turn into such a pair. With the Fermi level at the conduction-band bottom, Ag on Cd's site and a distant vacancy of Ag together cost 0.7 eV less, so there this vacancy may turn into such a pair.", "Another form of this crystal is 2 meV per atom lower, so this one may be unstable to a distortion that this supercell can't hold."], "on_the_method": {"known_error": "This sort of defect wasn't checked systematically, but donors' levels deeper than 0.1 eV were 0.3 eV from measured ones on average, and anion vacancies' 0.5 eV."}}, "run_times": {"this_property": ["Our DFT code, r²SCAN single point (8 atoms, 75 k-points): 6 s on 4 vCPUs (AMD EPYC).", "Our DFT code, HSE06 single point with band energies (8 atoms, 75 k-points, bands at 2 k-points): 48 s on 16 vCPUs (AMD EPYC).", "Our DFT code, r²SCAN single point with band energies (8 atoms, 5×5×5 k-mesh, bands at 4 k-points): 8 s on 4 vCPUs (AMD EPYC).", "Our DFT code, r²SCAN DFPT Γ-point phonons, permittivity and Born charges with their ground state (8 atoms, 147 k-points, further k-points of its own for the field's response): 43 s on 16 vCPUs (AMD EPYC).", "pydefect, finite-size charge corrections, 55 runs: 1 to 3 s each on 4 vCPUs, summing to 1.9 min.", "Its runs, timed or not, include those on the perfect crystal, and the semilocal search for the defect's structures."]}}